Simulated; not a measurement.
{"formula": "PtI3Br", "space_group": "Cc", "property": "Bader charges", "method": {"name": "r²SCAN+rVV10, with Bader's analysis of the density", "program": "our DFT code", "known_error": "In our tests on over 100 crystals, our DFT code's and VASP's mean charges of an element differed by 0.01 e in the median, and by about 0.3 e at most, in perchlorates, where our DFT code's match a calculation with all the electrons."}, "notes": ["Sites are numbered by element in the order of the structure's list, and are given only where an element's atoms differ by 0.05 e or more.", "A Bader charge is not an oxidation state: in a salt it's usually smaller, and in an alloy it also counts how the atoms share the space.", "Our own script averages the atoms' charges, and gives any maximum of the density on a bond between two like atoms of a non-metal or metalloid to those atoms.", "The values leave out spin–orbit coupling.", "The remaining notes are on the crystal's structure and ground state.", "With spin–orbit coupling a gap in r²SCAN+rVV10 is usually too narrow, so it needn't be nearer the real one than the gap without."], "caution": "The crystal's structure or ground state is in some doubt; see the notes after the results.", "values": {"mean_charges_e": {"Pt": 0.18, "I": 0.05, "Br": -0.33}, "charges_of_unlike_sites_e": {"I1": -0.11, "I2": 0.14, "I3": 0.12}, "mean_basin_volumes_Å3": {"Pt": 18.1, "I": 37.0, "Br": 35.3}}, "structure": {"cell": {"a": 7.784, "b": 15.252, "c": 6.73, "beta": 124.63}, "sites": [["Pt", "4a", 0, 0.1893, 0], ["I", "4a", 0.2446, 0.0705, 0.9862], ["I", "4a", 0.2466, 0.3159, 0.0176], ["I", "4a", 0.2434, 0.1871, 0.4829], ["Br", "4a", 0.2762, 0.4256, 0.5102]], "relaxed_in": "r²SCAN+rVV10", "starting_structure": "a calculated one from the Alexandria database"}, "ground_state": {"method": "r²SCAN+rVV10", "program": "our DFT code", "energy_above_hull_meV_per_atom": 7, "magnetic_order": "none"}, "notes_on_the_results": {"notes": ["The remaining notes are on the crystal's structure and ground state.", "In our tests on compounds of Rh, Ir, Pd, Pt or Au with oxygen or a halogen, so narrow a gap in r²SCAN+rVV10 was typically 45 to 65% narrower than HSE06's, which may itself be too wide."]}, "run_times": {"this_property": ["Our DFT code, r²SCAN+rVV10 single point with Bader charges (10 atoms, 120 k-points): 12 s on 16 vCPUs (AMD EPYC)."]}}